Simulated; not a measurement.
{"formula": "RbGeCl3", "space_group": "P2_1/m", "property": "Seebeck coefficient against doping and temperature", "of": {"carriers": "electrons"}, "method": {"name": "Boltzmann equation at a constant relaxation time, on r²SCAN's bands with spin–orbit coupling and without rVV10", "program": "The DFT code and BoltzTraP2 26.3.1", "known_error": "In our only tests with gaps over 1 eV in r²SCAN, on three oxides and TiCoSb, whose gaps reach 2.2 eV, it fell short of all 14 measured coefficients, typically by a third."}, "notes": ["BoltzTraP2 interpolated the bands from 274 k-points that symmetry leaves distinct, and misses further points near the edges by about 1 meV.", "Each mass is that of one parabolic band with as many electrons and the same conductivity or Seebeck coefficient.", "The values without an axis are for grains of all orientations side by side. In so low a symmetry the axes are the conductivity's principal ones, which are found anew at each doping and temperature.", "While one sign of carrier conducts, the coefficient depends on how the relaxation time changes with energy, and not on its length. The second set of values has scattering in proportion to the density of states, which in doped crystals missed measurements by more, nearly always falling short, and sometimes had the wrong sign.", "Doping only moves the Fermi level in the static crystal's bands, which is crude at 10²¹ per cm³. Phonon drag and polarons are left out, and whether the crystal can be so doped or so heated isn't calculated.", "The remaining notes are on the crystal's structure and ground state.", "The gap of a halide in r²SCAN+rVV10 is typically 25 to 35% too narrow, by our tests."], "caution": "Some of these results are doubtful; see the notes after them.", "values": {"net_doping_per_cm3": [1e+18, 1e+19, 1e+20, 1e+21], "seebeck_coefficient_microvolt_per_K": {"300 K": [-616, -419, -230, -101], "600 K": [-742, -544, -349, -181], "900 K": [-805, -607, -410, -222]}, "seebeck_coefficient_with_scattering_by_density_of_states_microvolt_per_K": {"300 K": [-551, -354, -169, -40], "600 K": [-664, -466, -273, -125], "900 K": [-752, -554, -360, -196]}, "seebeck_coefficient_by_axis_microvolt_per_K": {"best conducting": {"300 K": [-613, -415, -226, -109], "600 K": [-751, -554, -360, -198], "900 K": [-821, -623, -426, -238]}, "second": {"300 K": [-624, -427, -240, -112], "600 K": [-753, -555, -360, -186], "900 K": [-810, -612, -414, -223]}, "third": {"300 K": [-614, -417, -225, -61], "600 K": [-694, -495, -297, -98], "900 K": [-723, -524, -326, -126]}}, "conductivity_over_relaxation_time_1e18_per_ohm_m_s": {"300 K": [0.015, 0.15, 1.4, 12], "600 K": [0.013, 0.13, 1.3, 12], "900 K": [0.012, 0.12, 1.2, 12]}, "conductivity_over_relaxation_time_by_axis_1e18_per_ohm_m_s": {"best conducting": {"300 K": [0.024, 0.24, 2.3, 19], "600 K": [0.021, 0.21, 2.1, 21], "900 K": [0.021, 0.21, 2.1, 22]}, "second": {"300 K": [0.012, 0.12, 1.1, 11], "600 K": [0.011, 0.11, 1.1, 11], "900 K": [0.011, 0.11, 1.1, 11]}, "third": {"300 K": [0.0095, 0.094, 0.91, 6.7], "600 K": [0.007, 0.07, 0.68, 4.9], "900 K": [0.0049, 0.049, 0.47, 3.6]}}, "fermi_level_above_the_conduction_band_bottom_eV": {"300 K": [-0.12, -0.06, 0.0, 0.11], "600 K": [-0.31, -0.19, -0.06, 0.08], "900 K": [-0.52, -0.34, -0.16, 0.04]}, "conductivity_mass_in_electron_masses": {"300 K": [1.9, 1.9, 2.0, 2.3], "600 K": [2.2, 2.2, 2.2, 2.3], "900 K": [2.3, 2.3, 2.3, 2.3]}, "seebeck_mass_in_electron_masses": {"300 K": [2.6, 2.6, 2.7, 3.6], "600 K": [3.4, 3.4, 3.5, 4.1], "900 K": [3.7, 3.7, 3.8, 3.9]}, "highest_power_factor_over_relaxation_time_1e10_W_per_m_K2_s": {"300 K": 12, "600 K": 40, "900 K": 60}, "doping_at_that_power_factor_per_cm3": {"300 K": 1e+21, "600 K": 1e+21, "900 K": 1e+21}, "seebeck_coefficient_at_that_power_factor_microvolt_per_K": {"300 K": -101, "600 K": -181, "900 K": -222}, "gap_of_these_bands_eV": 4.02}, "structure": {"cell": {"a": 5.759, "b": 6.874, "c": 7.743, "beta": 105.28}, "sites": [["Rb", "2e", 0.177, 0.25, 0.2901], ["Ge", "2e", 0.4235, 0.25, 0.8811], ["Cl", "2e", 0.8239, 0.25, 0.8679], ["Cl", "4f", 0.3078, 0.0022, 0.6745]], "relaxed_in": "r²SCAN+rVV10", "starting_structure": "a measured one from the Crystallography Open Database"}, "ground_state": {"method": "r²SCAN+rVV10", "program": "dft", "energy_above_hull_meV_per_atom": 0, "magnetic_order": "none"}, "notes_on_the_results": {"notes": ["The bands have a gap of 4.02 eV, against a gap of 4.03 eV without spin–orbit coupling.", "Within 0.3 eV of their bottom, the conduction bands have minima at a point near k = (0.5, 0.18, −0.5) (2 valleys), at the zone-boundary point k = (0.5, 0, −0.5) (one valley, 0.13 eV higher) and at the zone-boundary point k = (0.5, 0, −0.5) (one valley, 0.21 eV higher). Here k is in the reciprocal axes of the conventional cell. Valleys with a barrier of under 15 meV between them count as one.", "The highest power factor is sought among the dopings of 10¹⁷ to 10²¹ per cm³ that give the coefficient the carriers' own sign, and leave the Fermi level within 0.5 eV of the gap. At 300, 600 and 900 K it is still rising at one of those limits."]}, "run_times": {"this_property": ["r²SCAN single point, 2 runs (10 atoms): 10 s (36 k-points) and 23 s (150 k-points) on 4 vCPUs (AMD EPYC).", "r²SCAN single point with band energies (10 atoms, 36 k-points, bands at 100 k-points): 9 s on 16 vCPUs (AMD EPYC).", "r²SCAN single point with band energies, 2 runs (10 atoms, 36 k-points): 18 s (bands at 45 k-points) and 19 s (bands at 48 k-points) on 4 vCPUs (AMD EPYC).", "r²SCAN+SOC single point with band energies, 3 runs (10 atoms, 36 k-points): from 8 s (bands at 10 k-points) to 44 s (bands at 248 k-points) on 16 vCPUs (AMD EPYC), summing to 68 s.", "BoltzTraP2, band interpolation and Boltzmann transport (10 atoms, 9 bands, 274 irreducible k-points): 6 s on 4 vCPUs (AMD EPYC).", "BoltzTraP2, band interpolation and search for valleys (10 atoms, 9 bands, 274 irreducible k-points): 4 s on 4 vCPUs (AMD EPYC).", "Together these used 26 vCPU-minutes."]}}